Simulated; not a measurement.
{"formula": "Y2Cu(SO4)2(TeO3)2", "space_group": "P-1", "property": "surface energy and band edges", "of": {"face": "(0 0 1)", "termination": "Y, with O at 0.51 Å beneath it as cut"}, "method": {"name": "r²SCAN on a slab, with HSE06 for the band edges that are marked so", "program": "dft", "known_error": "Magnets with a gap are untested, and on ten faces of other crystals ionisation energies were on average 0.8 eV too low in r²SCAN and 0.4 eV off in HSE06, and up to 1.7 and 1.1 too low."}, "notes": ["The slab was started in the crystal's magnetic order, and no other was tried at the face.", "The band edges are the crystal's own, and leave out the face's states in the gap.", "The moments are sizes, for each element's outermost atoms, however deep those lie. Each is within a sphere whose radius is about 0.4 of its atom's shortest bond, so a change in that bond at the face changes the value by that alone.", "The cut breaks 19.8 Y–O (2.31 to 2.52 Å) bonds per nm², for the two new faces together.", "The slab's atoms weren't shaken in DFT, so any distortion that orders the orbitals at the face may have been missed. In our tests with a U on six faces whose ions have a choice of orbitals, shaking lowered two surface energies, by 12 and 23%.", "The slab is bare and stoichiometric. A learned potential (PET-OMat) chose its cut and starting positions, from which r²SCAN relaxed it, with its middle held. A reconstruction may have been missed.", "The values leave out spin–orbit coupling.", "The remaining notes are on the crystal's structure and ground state.", "r²SCAN can choose the wrong magnetic order, or give one to a crystal that really has none."], "caution": "Some of these results are doubtful; see the notes after them.", "values": {"surface_energy_J_per_m2": 0.69, "ionisation_energy_eV": 6.63, "electron_affinity_eV": 4.94, "ionisation_energy_hse06_eV": 8.17, "electron_affinity_hse06_eV": 3.82, "gap_at_face_eV": 1.38, "empty_surface_states_below_conduction_bottom_eV": 0.3, "tensile_surface_stress_averaged_over_directions_N_per_m": 0.8, "outer_atoms_move_out_from_slab_middle_A": {"Y": -0.49}, "moment_within_spheres_of_topmost_atoms_μB": {"Cu": 0.68}, "their_moment_within_spheres_in_the_crystal_μB": {"Cu": 0.69}}, "structure": {"cell": {"a": 5.162, "b": 7.847, "c": 8.132, "alpha": 62.34, "beta": 74.11, "gamma": 85.26}, "sites": [["Y", "2i", 0.0673, 0.2505, 0.5206], ["Cu", "1a", 0, 0, 0], ["Te", "2i", 0.4925, 0.7279, 0.1528], ["S", "2i", 0.2568, 0.7461, 0.7507], ["O", "2i", 0.1477, 0.5842, 0.7391], ["O", "2i", 0.1415, 0.7436, 0.937], ["O", "2i", 0.1773, 0.9212, 0.5935], ["O", "2i", 0.2528, 0.928, 0.1562], ["O", "2i", 0.2542, 0.56, 0.3885], ["O", "2i", 0.2705, 0.1864, 0.7568], ["O", "2i", 0.4473, 0.2606, 0.2861]], "relaxed_in": "r²SCAN", "starting_structure": "a measured one from the Crystallography Open Database", "slab": {"atoms": 126, "thickness_A": 20.8, "surface_cell": {"a": 7.85, "b": 10.32, "gamma": 94.7}}}, "ground_state": {"method": "r²SCAN", "program": "dft", "energy_above_hull_meV_per_atom": 0, "magnetic_order": "antiferromagnetic"}, "notes_on_the_results": {"notes": ["Relaxing moves O atoms by up to 2.0 Å, so the values are of a face that has rearranged, and may no longer end as it was cut.", "Another cut of this face, which the learned potential puts about as low or lower, wasn't calculated to the end or failed a check.", "The remaining notes are on the crystal's structure and ground state.", "Without a U, the gap in r²SCAN of a compound with moments on an open d shell can be several times too narrow."]}, "run_times": {"this_property": ["The learned potential PET-OMat, first guess at the structure, which DFT may not use (42 atoms): 17 s on 4 vCPUs (AMD EPYC).", "The learned potential PET-OMat, screening and relaxations of candidate slabs, 4 runs: from 2.9 min (at most 96 atoms, 1 face) to 21 min (at most 200 atoms, 9 faces) on 16 vCPUs, summing to 33 min.", "r²SCAN relaxation in a fixed cell, 8 runs (spin-polarised, cell with vacuum): from 87 s (84 atoms, 6 k-points, 8 steps) to 6.2 min (126 atoms, 9 k-points, 7 steps) on 16 vCPUs (AMD EPYC), summing to 26 min.", "r²SCAN single point, 16 runs (spin-polarised): from 21 s (42 atoms, 24 k-points) to 4.9 min (126 atoms, 12 k-points, cell with vacuum) on 16 vCPUs (AMD EPYC), summing to 22 min.", "r²SCAN single point with band energies, 5 runs (spin-polarised): from 22 s (42 atoms, 18 k-points, bands at 1 k-point) to 8.5 min (126 atoms, 12 k-points, bands at 17 k-points, cell with vacuum) on 16 vCPUs (AMD EPYC), summing to 21 min.", "HSE06 single point with band energies (42 atoms, 18 k-points, bands at 2 k-points, spin-polarised): 1.8 min on 32 vCPUs (AMD EPYC).", "HSE06 single point, 4 runs (84 atoms, spin-polarised, cell with vacuum): from 90 min to 2.0 h (both of those: 4 k-points) on 32 vCPUs (AMD EPYC), summing to 6.9 h.", "Together these used 250 vCPU-hours.", "These runs were for 4 cuts of its faces together."]}}